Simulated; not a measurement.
{"formula": "MgCu2", "space_group": "Fd-3m", "property": "the elastic constants, and the bulk, shear and Young's moduli", "method": {"name": "small strains, starting from the crystal as relaxed in MS2", "program": "VASP 6.6.1", "run_in": "MS2", "as_run": ["The strained cells have a Gaussian smearing of 0.1 eV, on a k-mesh whose supercell is about 100 Å across.", "VASP strained the relaxed crystal, in MS2."], "in_general": "The cell is strained slightly along each independent direction, its atoms are relaxed, and the elastic constants are read from the stresses, in the ground state's own method and magnetic order. The moduli are Hill's means for a dense polycrystal at 0 K. They say how a perfect crystal gives at first, and nothing of when it yields or breaks. Our DFT code, VASP or ABINIT gives the forces and stresses, and our own scripts fit the constants to them. Outside our DFT code they also relax the atoms, and they correct VASP's stress for its cutoff."}, "notes": ["VASP strained the relaxed crystal, in MS2."], "values": {"bulk_modulus_in_GPa": 103, "shear_modulus_in_GPa": 43, "Young's_modulus_in_GPa": 114}, "structure": {"origin_choice": 2, "cell": {"a": 6.943}, "sites": [["Mg", "8a", 0.125, 0.125, 0.125], ["Cu", "16d", 0.5, 0.5, 0.5]], "relaxed_in": "MS2", "starting_structure": "a measured one from the Crystallography Open Database"}, "notes_on_the_results": {"notes": ["Elastic constants in GPa (atoms relaxed under strains of about 2%): C₁₁ = 148, C₁₂ = 81.1, C₄₄ = 51.6.", "A polycrystal, by Hill's mean: bulk modulus 103 GPa, shear modulus 43.4 GPa, Young's modulus 114 GPa, Poisson's ratio 0.32.", "The strained cells have a Gaussian smearing of 0.1 eV, on a k-mesh whose supercell is about 100 Å across. A Gaussian smearing of 0.1 eV, as here, can hide a softness that comes from flat bands at the Fermi level, and this calculation tests neither that width nor its k-mesh."]}, "run_times": {"this_calculation": ["The learned potential PET-OMat, finite-difference Hessian to precondition DFT's relaxation, 2 runs (6 atoms): 15 s each on 4 vCPUs (AMD EPYC).", "VASP, MS2 relaxation in a fixed cell for the elastic constants, 2 runs (6 atoms, 21×21×21 k-mesh, 2 steps): 11 to 16 min each on 32 vCPUs (AMD EPYC).", "Together these used 14 vCPU-hours."]}}